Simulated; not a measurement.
{"formula": "CeCo2Ge2", "space_group": "I4/mmm", "property": "surface energy and work function", "of": {"face": "(1 0 1)", "terminations": ["Ce, with Co at 0.95 Å beneath it as cut", "Co, with Ge at 0.43 Å beneath it as cut"]}, "method": {"name": "r²SCAN on a slab", "program": "dft", "known_error": "In our r²SCAN tests on four faces of Fe and Ni, work functions were 0.25 to 1.0 eV too low, and Fe's mean surface energy matched measurement; other magnets' are untested."}, "notes": ["Its f electrons can settle in other orbitals than the crystal's, which isn't checked directly. In our tests that moved a metal's surface energy by about 0.1 J/m², and made an oxide's far too high.", "The surface stress is rough: in our test on one face of a metal, it went from 0.8 to 1.9 N/m with the mesh and the thickness.", "The moments are sizes, for each element's outermost atoms, however deep those lie. Each is within a sphere whose radius is about 0.4 of its atom's shortest bond, so a change in that bond at the face changes the value by that alone.", "The cut breaks 18.4 Ce–Co (3.18 Å), 18.4 Ce–Ge (3.21 Å) and 9.2 Co–Ge (2.34 Å) bonds per nm², for the two new faces together.", "The slab's two sides differ, so its energy and stress are their means, and any pair of numbers is in the order of the terminations.", "The slab is bare and stoichiometric. A learned potential (PET-OMat) chose its cut and starting positions, from which r²SCAN relaxed it, with its middle held. A reconstruction may have been missed, and no other thickness was tried.", "The remaining notes are on the crystal's structure and ground state.", "r²SCAN leaves the 4f electron of trivalent Ce at the Fermi level, which can make an insulator a metal. A partly filled 4f shell has several states in r²SCAN, and a calculation can end in one that is up to 0.1 eV per atom above the lowest.", "r²SCAN can give a metal moments that are too large, or that the real one lacks, and can choose the wrong order."], "caution": "Some of these results are doubtful; see the notes after them.", "values": {"mean_surface_energy_J_per_m2": 1.72, "work_function_eV": [2.32, 4.8], "mean_tensile_surface_stress_averaged_over_directions_N_per_m": 0.1, "outer_atoms_move_out_from_slab_middle_A": [{"Ce": -0.23}, {"Co": -0.78}], "moment_within_spheres_of_topmost_atoms_μB": [{"Ce": 1.05, "Co": 1.13}, {"Ce": 0.05, "Co": 0.09}], "their_moment_within_spheres_in_the_crystal_μB": [{"Ce": 0.83, "Co": 1.05}, {"Ce": 0.83, "Co": 1.05}]}, "structure": {"cell": {"a": 4.144, "c": 9.631}, "sites": [["Ce", "2a", 0, 0, 0], ["Co", "4d", 0, 0.5, 0.25], ["Ge", "4e", 0, 0, 0.364]], "relaxed_in": "r²SCAN", "starting_structure": "a calculated one from the Materials Project", "slab": {"atoms": 15, "thickness_A": 11.4, "surface_cell": {"a": 4.14, "b": 5.64, "gamma": 111.6}}}, "ground_state": {"method": "r²SCAN", "program": "dft", "energy_above_hull_meV_per_atom": 0, "magnetic_order": "ferrimagnetic"}, "notes_on_the_results": {"notes": ["Those differ slightly, which adds to the error of any difference between the runs, and can by itself fail a check.", "Relaxing forms new Ce–Co bonds of 2.30 Å in place of severed ones.", "The slab was started in the crystal's magnetic order, and no other was tried, but the spins of some Co atoms near a face turned over.", "Another cut of this face, which the learned potential puts about as low or lower, wasn't calculated to the end or failed a check.", "The remaining notes are on the crystal's structure and ground state.", "Learned potentials relaxed some other structures of this formula and put them higher, and DFT didn't calculate them, so one may still be lower."]}, "run_times": {"this_property": ["The learned potential PET-OMat, first guess at the structure, which DFT may not use (5 atoms): 8 s on 4 vCPUs (AMD EPYC).", "The learned potential PET-OMat, screening and relaxations of candidate slabs, 3 runs (at most 96 atoms): from 30 s (1 face) to 4.2 min (12 faces) on 16 vCPUs (AMD EPYC), summing to 5.3 min.", "r²SCAN relaxation in a fixed cell, 4 runs (spin-polarised, cell with vacuum): from 35 s (15 atoms, 81 k-points, 4 steps) to 4.1 min (25 atoms, 45 k-points, 13 steps) on 16 vCPUs (AMD EPYC), summing to 9.5 min.", "r²SCAN single point, 3 runs (spin-polarised): from 37 s (5 atoms, 3,528 k-points) to 3.0 min (30 atoms, 84 k-points, cell with vacuum) on 16 vCPUs (AMD EPYC), summing to 6.0 min.", "r²SCAN single point, 3 runs (spin-polarised): from 26 s (5 atoms, 14×14×14 k-mesh) to 2.6 min (10 atoms, 1,512 k-points) on 4 vCPUs, summing to 5.3 min.", "r²SCAN single point (10 atoms, 1,372 k-points, spin-polarised): 6 s on one H100 GPU.", "r²SCAN single point, 2 runs (15 atoms, 196 k-points, spin-polarised, cell with vacuum): 4.7 to 12 min each on 16 vCPUs (AMD EPYC).", "r²SCAN single point (30 atoms, 98 k-points, spin-polarised, cell with vacuum): 20 min on 32 vCPUs (AMD EPYC).", "r²SCAN relaxation in a fixed cell, with its SCF unconverged (30 atoms, 45 k-points, spin-polarised, cell with vacuum): 12 min on 16 vCPUs (AMD EPYC).", "r²SCAN relaxation in a fixed cell (30 atoms, 45 k-points, spin-polarised, cell with vacuum, 4 steps): 48 min on 32 vCPUs (AMD EPYC).", "Together these used 50 vCPU-hours and 6 s of an H100.", "These runs were for 5 cuts of its faces together."]}}